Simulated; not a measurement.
{"formula": "Pd3V2S8", "space_group": "P-3m1", "property": "effective masses", "method": {"name": "r²SCAN+rVV10 without spin–orbit coupling or phonons, as the bare bands' conductivity masses, averaged over each edge's carriers at 300 K", "program": "The DFT code and BoltzTraP2 26.3.1"}, "notes": ["A carrier's mass is the harmonic mean over directions.", "The distance to the next band is the least at one k-point, among the states within 0.1 eV of the edge."], "caution": "Some of these results are doubtful; see the notes after them.", "values": {"electron_mass_mₑ": 1.0, "electron_masses_by_direction_mₑ": {"in the ab plane": 1.3, "along c": 0.7}, "electron_density_of_states_mass_mₑ": 1.6, "effective_density_of_conduction_states_at_300_K_per_cm3": 5.3e+19, "conduction_bottom_at": "K", "distance_to_the_next_conduction_band_eV": 0.27, "hole_mass_mₑ": 1.4, "hole_masses_by_direction_mₑ": {"in the ab plane": 2.3, "along c": 0.82}, "hole_density_of_states_mass_mₑ": 3.4, "effective_density_of_valence_states_at_300_K_per_cm3": 1.6e+20, "valence_top_at": "L", "distance_to_the_next_valence_band_eV": 0.02}, "structure": {"cell": {"a": 7.235, "c": 6.352}, "sites": [["Pd", "3e", 0.5, 0, 0], ["V", "2d", "1/3", "2/3", 0.3119], ["S", "2d", "1/3", "2/3", 0.6331], ["S", "6i", 0.1716, 0.8284, 0.1852]], "relaxed_in": "r²SCAN+rVV10", "starting_structure": "a calculated one from the Open Quantum Materials Database"}, "ground_state": {"method": "r²SCAN+rVV10", "program": "dft", "energy_above_hull_meV_per_atom": 53, "magnetic_order": "none"}, "notes_on_the_results": {"notes": ["The gap of these bands, 1.01 eV, is well under HSE06's with spin–orbit coupling, 1.71, so their edges may be other states than the real ones, or have other shapes.", "The remaining notes are on the crystal's structure and ground state.", "At its size, the gap in r²SCAN+rVV10 is typically 20 to 40% too narrow, by our tests, and can be under half the real one."], "on_the_method": {"known_error": "These bands' gap is far from HSE06's, which our tests don't cover, and a light band's mass can then be off by a factor of two or more."}}, "run_times": {"this_property": ["r²SCAN+rVV10 single point with band energies (13 atoms, 48 k-points, bands at 27 k-points): 14 s on 4 vCPUs (AMD EPYC).", "r²SCAN+rVV10 single point with band energies, 4 runs (13 atoms, 48 k-points): from 13 s (bands at 175 k-points) to 19 s (bands at 320 k-points) on 16 vCPUs (AMD EPYC), summing to 63 s.", "BoltzTraP2, band interpolation and Boltzmann transport (13 atoms, 5 bands, 417 irreducible k-points): 6 s on 4 vCPUs (AMD EPYC).", "Together these used 18 vCPU-minutes."]}}